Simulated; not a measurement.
{"formula": "Ca2FeB10", "space_group": "Pbam", "property": "orbital make-up of the electronic states", "method": {"name": "r²SCAN, with Löwdin's projections of the states", "program": "our DFT code", "known_error": "In our tests on 61 crystals, our DFT code and VASP agreed within 0.05 eV on a centre and 1 point on a share nine times in ten, but another choice of orbitals often changes a share by 10 to 60% of itself, and typically moves a centre by 0.1 eV, or by 0.3 for an early metal's d and 0.7 for a metal's p."}, "notes": ["Our DFT code projects the states on free atoms' orbitals, made orthogonal by Löwdin's method, and our own script averages over energy, so counts and shares are approximate.", "A shell's centre is the mean energy of the middle 80% of its filled states, over all its element's atoms, and its marks are the means around their 10% and 90% points. Its count includes its share of the bonds, so a formally empty shell has one too.", "Energies are from the Fermi level, and states are counted down to −12 eV, or −17 for B 2p. A shell may have gaps between its marks, so its centre is a mean and needn't be a level. Weight in a distant band can pull a mark far out, and the centre too.", "Densities of states are of both spins, and are converged to about 5%, except beside narrow peaks and in dips. Those at the Fermi level are averaged over about 0.1 eV, so beside a steep edge they take in its tail.", "The rest of the states lies in shells that aren't named, such as most elements' outer s, or in no orbital, as between the atoms. Most metals' empty p shells aren't projected on, so their neighbours' counts and shares take in part of that weight.", "The empty d shell of Ca is projected on for the shares, and not for the counts.", "The d shell of Ca is wide enough to take in part of the neighbours' states, so its weight at the Fermi level can be too high.", "The remaining notes are on the crystal's structure and ground state.", "r²SCAN puts the magnetic metals Cr, Fe and Co too low in energy beside many of their compounds, so one that has been made can seem unstable, most of all where that element is among its competing phases.", "r²SCAN can give a metal moments that are too large, or that the real one lacks, and can choose the wrong order."], "structure": {"cell": {"a": 5.624, "b": 11.203, "c": 4.19}, "sites": [["Ca", "4g", 0.1851, 0.3607, 0], ["Fe", "2b", 0, 0, 0.5], ["B", "4h", 0.0272, 0.1868, 0.5], ["B", "4h", 0.1277, 0.5411, 0.5], ["B", "4h", 0.164, 0.6976, 0.5], ["B", "8i", 0.1987, 0.1134, 0.2022]], "relaxed_in": "r²SCAN", "starting_structure": "a calculated one from the Alexandria database"}, "values": {"filled_shells": {"Fe 3d": {"electrons_per_atom": 6.5, "centre_eV": -3.15, "lower_mark_eV": -5.4, "upper_mark_eV": -1.3}, "B 2p": {"electrons_per_atom": 2.6, "centre_eV": -4.46, "lower_mark_eV": -10.2, "upper_mark_eV": -1.3}}, "states_at_the_fermi_level_per_eV_per_atom": 0.032, "mean_states_per_eV_per_atom_in_ranges_from_the_fermi_level": {"−1.5 to 0 eV": 0.22, "−0.3 to 0 eV": 0.034, "0 to 0.3 eV": 0.13, "0 to 1.5 eV": 0.2}, "shares_at_the_fermi_level_percent": {"B 2p": 47, "Fe 3d": 37, "Ca 3d": 10, "the rest": 6}, "states_at_the_fermi_level_per_eV_per_atom_of_its_element": {"Ca 3d": 0.02, "Fe 3d": 0.15, "B 2p": 0.019}}, "ground_state": {"method": "r²SCAN", "program": "our DFT code", "energy_above_hull_meV_per_atom": 44, "magnetic_order": "antiferromagnetic"}, "notes_on_the_results": {"notes": ["Within 1.5 eV of the Fermi level the density of states, per eV and atom and averaged over about 0.1 eV, is highest (0.44) at −1.35 eV. Within 1.5 eV of the Fermi level it is lowest (0.025) at −0.05 eV."]}, "run_times": {"this_property": ["Our DFT code, r²SCAN single point with density of states, 2 runs (52 atoms, 144 k-points, 600-point k-mesh for the density of states, spin-polarised): 16 to 17 min each on 16 vCPUs (AMD EPYC).", "Of these, the runs added for the analysis of the shells (methods run: r²SCAN) used 4.5 vCPU-hours.", "Of these, the runs added for the analysis of the Fermi level (methods run: r²SCAN) used 4.2 vCPU-hours.", "A calculation may also rest on runs that weren't added for it."]}}